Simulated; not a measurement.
{"formula": "SrCaSn", "space_group": "Pnma", "property": "point defect", "of": {"defect": "interstitial Sn"}, "method": {"name": "r²SCAN supercell at one k-point, searched from several starting structures in PBEsol, corrected for its size, and set against HSE06's band edges", "program": "VASP 6.6.1, with our DFT code for the band edges and the permittivity, and pydefect 0.10.1 for the correction"}, "notes": ["Charges from +4 to −2 were calculated, in a supercell of 48 atoms whose images lie 12.8 Å apart. There, at one mean-value k-point, away from Γ, VASP relaxed 28 defect structures with PBEsol, and then, with r²SCAN, the best at each charge that the defect held. A relaxation stops, often at its first step in the second functional, once it is predicted to gain under 4 meV more in the first or 8 meV in the second, and that gain is counted. One that runs out of steps may have up to 50 meV left. The size correction (after Kumagai and Oba) uses a static permittivity of 22 to 23 by axis."], "caution": "Some of these results are doubtful; see the notes after them.", "values": {"host_band_gap_eV": 0.67, "stable_charges": [2, 1, 0, -1, -2], "transition_levels": [{"charges": "+2/+1", "above_valence_band_eV": 0.02, "below_conduction_band_eV": 0.65}, {"charges": "+1/0", "above_valence_band_eV": 0.4, "below_conduction_band_eV": 0.27}, {"charges": "0/-1", "above_valence_band_eV": 0.58, "below_conduction_band_eV": 0.09}, {"charges": "-1/-2", "above_valence_band_eV": 0.66, "below_conduction_band_eV": 0.01}], "formation_energy_with_fermi_level_at_valence_band_top_eV": {"+4": 2.57, "+3": 1.99, "+2": 1.69, "+1": 1.71, "0": 2.11, "-1": 2.69, "-2": 3.35}, "formation_energy_with_fermi_level_in_mid_gap_eV": 2.05, "growth_for_these_energies": {"favours_the_defect": "most", "chemical_potentials_from_elements_at_0_K_eV": {"Sn": -0.67}, "in_equilibrium_with": ["solid CaSn from the Materials Project", "solid SrSn from the Materials Project"]}, "opposite_growth": {"chemical_potentials_from_elements_at_0_K_eV": {"Sn": -2.41}, "in_equilibrium_with": ["elemental Ca", "solid Sr₂Ca from our own calculations"], "adds_to_formation_energy_eV": 1.74}, "unpaired_electrons": {"+2": 0, "+1": 1, "0": 0, "-1": 1, "-2": 0}, "capture_of_a_carrier": {"charge_before": 0, "captures": "hole", "zero_phonon_line_eV": 0.4, "relaxation_energy_eV": 0.12, "mean_phonon_energy_meV": null, "huang_rhys_factor": null, "classical_barrier_to_nonradiative_capture_eV": null, "emission_peak_if_radiative_eV": 0.28, "emission_width_at_300_K_eV": 0.18}}, "structure": {"cell": {"a": 8.455, "b": 5.17, "c": 9.609}, "sites": [["Sr", "4c", 0.0211, 0.25, 0.1821], ["Ca", "4c", 0.1488, 0.25, 0.5714], ["Sn", "4c", 0.2652, 0.25, 0.8916]], "relaxed_in": "r²SCAN", "starting_structure": "a measured one from the Crystallography Open Database"}, "ground_state": {"method": "r²SCAN", "program": "our DFT code", "energy_above_hull_meV_per_atom": 0, "magnetic_order": "none"}, "notes_on_the_results": {"notes": ["Aligned by the mean electrostatic potential, HSE06's valence-band top lies 0.08 eV below r²SCAN's, and its conduction-band bottom 0.01 eV below r²SCAN's, whose gap is 0.59 eV with the supercell's settings. These values leave out spin–orbit coupling, which narrows the ground state's gap by 0.04 eV. Unless it is said below, a deep level stays put while those edges move, so its depth changes by that edge's shift.", "At a charge of +2, it has 2 Sn at 2.80 to 2.97 Å, 2 Ca at 2.93 to 3.36 Å and 3 Sr at 3.16 Å. At a charge of +1, with one unpaired electron and 41% of the atoms' spin on one Sn, it has 2 Sn at 2.79 to 2.97 Å, 2 Ca at 2.96 to 3.25 Å and 3 Sr at 3.12 to 3.18 Å. At a charge of 0, it has 2 Sn at 2.83 to 2.97 Å, 2 Ca at 2.95 to 3.15 Å and 3 Sr at 3.10 to 3.18 Å. At a charge of −1, with one unpaired electron and 49% of the atoms' spin on two Sn, it has 1 Sn at 2.74 Å and 3 Sr at 3.03 to 3.22 Å, and one Sn atom has moved 1.2 Å away from it. At a charge of −2, it has 1 Sn at 2.79 Å, 3 Sr at 3.00 to 3.21 Å and 4 Ca at 3.27 to 3.40 Å, and one Sn atom has moved 1.3 Å away from it.", "From its element at 0 K, whatever else that would form, it costs 0.67 eV less.", "At a charge of 0 the defect can capture a hole from the valence-band top, which frees 0.40 eV. The atoms then move, by 2.2 amu^½ Å in mass-weighted distance, and give 0.12 eV to phonons, so the emission peaks at 0.28 eV. Of that relaxation, 0.06 eV is the correction for the cell's size, mostly for the ions' polarisation beyond it. The motion and its forces are only those within the cell. They relax too little within the cell for the phonons' energy to be told from noise, but by a classical estimate the band is 0.18 eV wide at half its height at 300 K. As it came, that energy is 19 meV, for a Huang–Rhys factor of 6.3, which is only for information. The two states' parabolas cross 0.17 eV up, which is the classical barrier to capture without light. Any error in HSE06's gap passes into these energies. With so little relaxation the barrier can't be told from noise either. In our tests in GaN, this method's emission peaks were 0.15 to 0.9 eV too low.", "That near the valence-band top, and at so high a charge, (+2/+1) may not lie in the gap at all, given the error of the correction for the cell's size. That near the conduction-band bottom, and at so high a charge, (−1/−2) may not lie in the gap at all, given the error of the correction for the cell's size. Not every starting structure settled in the search for a distortion that traps an electron at a charge of +2, so a lower state at a charge of +1 may have been missed.", "At a charge of +4 and +3, where it isn't stable, the last carriers may be the band's own, which only so small a cell holds near the defect. The size correction reaches 1.7 eV, so the energy at a charge of +4 is less sure. The level (+2/+1) lies inside r²SCAN's own valence band, and would leave the gap if it moved with that edge to HSE06's. The charges 0 and −1 are stable by 0.09 eV at most, which is within this method's error, so they may not all be stable. Each charge's spin was chosen at a k-point that splits degenerate levels, and in PBEsol unless another came close there, so a higher one may be the true one. Only its likeliest places were calculated, so a lower one may have been missed. Only the nearest neighbours are listed, so longer bonds may be left out.", "The remaining notes are on the crystal's structure and ground state.", "At its size, the gap in r²SCAN is typically 20 to 40% too narrow, by our tests, and can be under half the real one."], "on_the_method": {"known_error": "This sort of defect wasn't checked systematically, but donors' levels deeper than 0.1 eV were 0.4 eV from measured ones on average, and anion vacancies' 0.6 eV; formation energies were 0.5 eV off for Schottky and Frenkel pairs, nearly all in halides, and a like calculation of neutral oxygen vacancies was 0.8 eV off."}}, "run_times": {"this_property": ["Our DFT code, r²SCAN single point, 2 runs (12 atoms): 11 s (24 k-points) and 19 s (90 k-points) on 4 vCPUs (AMD EPYC).", "Our DFT code, HSE06 single point with band energies (12 atoms, 54 k-points, bands at 4 k-points): 2.5 min on 32 vCPUs (AMD EPYC).", "Our DFT code, r²SCAN single point with band energies (12 atoms, 54 k-points, bands at 4 k-points): 13 s on 4 vCPUs (AMD EPYC).", "Our DFT code, r²SCAN DFPT Γ-point phonons, permittivity and Born charges with their ground state (12 atoms, 90 k-points, further k-points of its own for the field's response): 2.3 min on 16 vCPUs (AMD EPYC).", "pydefect, finite-size charge corrections, 30 runs: 2 to 4 s each on 4 vCPUs (AMD EPYC), summing to 73 s.", "Its runs, timed or not, include those on the perfect crystal, and any on an element, but not those behind its hull of competing phases."]}}